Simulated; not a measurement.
{"material": "amorphous Ge₃₈S₄₇Te₁₅", "family": "infrared chalcogenide glasses", "design": {"base": "S", "second": "Te", "second_percent": 15, "third": "Ge", "third_percent": 38, "fourth": null, "fourth_percent": 0}, "nominal_atomic_percent": {"Ge": 38.0, "S": 47.0, "Te": 15.0}, "method": "One cell of this glass, which learned potentials quenched from the melt and DFT then relaxed. One cell's values scatter about the glass's. The melts were cooled under a load, which was chosen to bring six trial glasses near their measured densities. So fast a quench leaves more disorder than a real glass has, and the composition may really crystallise or unmix. VASP then calculated the cells in r²SCAN+rVV10 at one k-point, without spin. A cell counts as relaxed if no force is over 0.15 eV/Å. A learned potential proposes how the ions follow a strain or a field, and directions in which it slides are pinned. That can leave one cell's modulus a fifth too high. The moduli are Voigt's averages, an upper bound. Neighbours are counted within 0.4 Å of the sum of their covalent radii but not across four-membered rings, and their means are over the atoms. The mean bond length averages each kind of bond's median. The formation energy is from the elements' crystals and molecules, whose runs had their own cutoff and k-meshes, with no correction. The electrons' responses are plain r²SCAN's. The spectrum is of independent electrons on a finer mesh, with the empty bands raised by HSE06's shift. Tauc's line is fitted where α is 100,000 to 400,000 per cm. The index is at 1550 nm, from that spectrum alone. The index leaves out the defects' absorption, below the Tauc gap or under 0.25 eV in r²SCAN. A nearly gapless cell's index can be a fifth from the others'.", "check_against_measurements": {"summary": "Against measurements on chalcogenide films and glasses, this method's mean error, and its root-mean-square error in a change, were: density 3% low and 4% (32 cases, and 1 with no value); Young's modulus 14% low and 20% (32 cases); index 7% high and 11% (18 cases); dielectric constant κ 4% high and 24% (8 cases, and 2 with no value); Tauc gap 22% low and 29% (27 cases). Over amorphous materials of all sorts, they were 1% high and 2% for 50 bond lengths, and 1% high and 13% for 53 coordination numbers. Between like materials the Tauc gap did no better than predicting no change. There were too few cases to judge dielectric constant κ. No formation energy or thermal conductivity was compared.", "properties": {"density": {"bar": "met", "least_change_taken_as_resolved": "10%"}, "Young's modulus": {"bar": "missed, with an error in a change of 20%, against a bar of 13% and 44% for predicting no change", "least_change_taken_as_resolved": "22%"}, "refractive index": {"bar": "missed, with an error in a change of 11%, against a bar of 3.5% and 22% for predicting no change", "least_change_taken_as_resolved": "13%"}, "mean bond length": {"bar": "missed, with an error in a change of 2.7% among films, against a bar of 2% and 22% for predicting no change", "least_change_taken_as_resolved": "4%"}, "mean coordination number": {"bar": "missed, with an error in a change of 13% (15% among films), against a bar of 10% and 69% for predicting no change", "least_change_taken_as_resolved": "17%"}}, "failed": {"Tauc gap, between like materials": "an error in a change of 29%, against a bar of 9% and 24% for predicting no change"}}, "atoms_in_the_cell": {"Ge": 38, "S": 47, "Te": 15}, "density_g_per_cm3": 3.793, "youngs_modulus_gpa": 29.845, "mean_coordination": 2.66, "mean_bond_length_angstrom": 2.353, "formation_energy_ev_per_atom": -0.187, "bulk_modulus_gpa": 20.348, "shear_modulus_gpa": 11.885, "failures": [], "structure_from_the_learned_potential": {"cubic_cell_side_angstrom": 13.915, "positions_angstrom": {"Ge": [[11.816, 8.972, 13.001], [10.886, 13.106, 2.299], [8.877, 10.279, 9.933], [7.615, 4.982, 13.88], [1.275, 5.77, 9.589], [12.967, 4.064, 7.146], [6.703, 3.621, 5.108], [12.726, 2.905, 11.514], [13.201, 1.823, 4.006], [13.179, 5.458, 3.555], [13.011, 7.512, 6.503], [8.98, 5.148, 7.268], [2.633, 7.679, 12.158], [4.652, 9.143, 3.772], [4.731, 0.761, 5.391], [5.285, 2.558, 13.296], [10.189, 11.836, 12.823], [10.169, 12.141, 4.602], [6.802, 7.923, 1.42], [4.638, 13.046, 9.086], [2.313, 11.582, 3.011], [10.793, 6.612, 1.113], [13.601, 6.032, 11.884], [11.923, 10.39, 8.13], [6.488, 2.584, 2.837], [1.335, 0.419, 4.213], [0.116, 9.298, 10.405], [3.22, 10.917, 11.656], [8.332, 0.96, 0.244], [8.083, 13.726, 10.35], [7.858, 10.316, 3.634], [1.293, 8.5, 3.92], [10.926, 12.364, 6.971], [13.77, 13.66, 0.534], [5.491, 5.677, 7.537], [7.619, 8.265, 8.127], [2.613, 0.429, 11.675], [5.171, 5.735, 10.965]], "S": [[0.712, 7.553, 13.259], [6.415, 3.819, 11.854], [5.433, 3.891, 1.278], [8.011, 10.468, 7.876], [5.371, 0.676, 3.204], [2.665, 1.678, 5.477], [5.472, 5.455, 5.293], [6.018, 0.625, 10.087], [0.761, 6.253, 7.278], [0.137, 10.764, 8.443], [3.127, 2.347, 12.761], [8.419, 8.127, 10.228], [11.774, 4.773, 2.001], [1.14, 12.187, 4.811], [6.034, 2.096, 6.589], [2.754, 0.295, 9.454], [12.143, 8.294, 1.379], [8.98, 12.81, 0.964], [5.429, 7.856, 8.036], [8.899, 3.908, 5.364], [3.705, 12.782, 12.814], [4.02, 9.26, 12.915], [7.951, 12.431, 4.388], [7.224, 4.642, 8.536], [11.561, 8.183, 8.028], [8.673, 7.204, 6.476], [6.519, 9.119, 4.955], [4.715, 7.568, 2.202], [4.494, 11.321, 3.135], [1.525, 9.74, 2.074], [8.593, 2.276, 2.061], [4.508, 10.929, 9.82], [11.797, 6.162, 5.161], [7.892, 11.717, 11.424], [11.002, 10.912, 10.144], [1.038, 10.972, 11.739], [6.159, 0.571, 13.824], [0.507, 3.665, 4.04], [3.414, 5.646, 12.448], [2.253, 8.135, 9.97], [0.173, 4.101, 12.922], [6.806, 7.066, 13.286], [3.071, 8.655, 5.256], [9.633, 9.695, 13.271], [13.537, 9.243, 5.178], [1.136, 6.517, 2.971], [7.132, 10.136, 1.513]], "Te": [[9.485, 1.477, 11.874], [3.684, 4.43, 8.89], [12.554, 11.443, 1.144], [10.294, 9.644, 4.014], [13.068, 13.782, 7.313], [4.851, 12.391, 6.582], [0.39, 2.972, 9.306], [12.134, 1.584, 1.562], [10.922, 4.587, 8.833], [8.959, 13.892, 7.902], [13.868, 0.374, 11.876], [10.872, 6.331, 12.429], [11.444, 1.684, 5.921], [8.591, 6.479, 2.644], [2.283, 0.026, 1.711]]}}, "structure_relaxed_by_dft": {"cubic_cell_side_angstrom": 13.935, "positions_angstrom": {"Ge": [[11.329, 8.205, 12.79], [10.785, 13.584, 2.446], [8.997, 10.307, 10.005], [7.536, 5.146, 13.894], [1.387, 6.16, 9.466], [12.878, 3.928, 7.351], [6.66, 3.571, 5.097], [12.746, 3.094, 11.669], [13.428, 1.941, 3.877], [13.185, 5.437, 3.771], [13.148, 7.618, 6.583], [8.912, 4.967, 7.356], [2.681, 7.855, 12.179], [4.596, 9.073, 3.736], [4.858, 0.648, 5.361], [5.229, 2.579, 13.42], [10.367, 11.865, 13.099], [10.27, 11.946, 4.369], [6.702, 7.923, 1.385], [4.727, 13.121, 9.04], [2.343, 11.561, 2.98], [10.567, 6.244, 1.328], [13.443, 6.385, 11.59], [11.982, 10.466, 8.168], [6.408, 2.529, 2.823], [1.432, 0.437, 4.147], [0.295, 9.44, 10.288], [3.305, 11.07, 11.608], [8.312, 0.926, 0.228], [8.199, 13.701, 10.288], [7.838, 10.141, 3.7], [1.163, 8.55, 3.856], [10.991, 12.267, 6.775], [13.852, 13.749, 0.497], [5.471, 5.667, 7.627], [7.776, 8.2, 8.24], [2.65, 0.529, 11.57], [5.225, 5.881, 11.173]], "S": [[0.654, 7.905, 13.013], [6.402, 3.902, 12.01], [5.004, 3.659, 1.468], [8.186, 10.383, 7.894], [5.603, 0.471, 3.242], [2.838, 1.653, 5.379], [5.442, 5.426, 5.378], [6.15, 0.653, 9.997], [1.08, 6.573, 7.158], [0.2, 10.899, 8.309], [3.119, 2.438, 12.664], [8.587, 8.135, 10.342], [11.529, 4.569, 2.549], [1.195, 12.238, 4.783], [6.06, 2.036, 6.604], [2.838, 0.374, 9.349], [11.996, 7.854, 1.116], [8.921, 12.838, 1.051], [5.564, 7.84, 8.165], [8.865, 3.832, 5.397], [3.788, 12.943, 12.718], [4.047, 9.454, 12.947], [8.003, 12.215, 4.477], [7.13, 4.512, 8.617], [11.729, 8.225, 8.168], [8.798, 7.071, 6.621], [6.425, 8.946, 4.976], [4.601, 7.548, 2.128], [4.522, 11.238, 3.083], [1.422, 9.787, 2.015], [8.503, 2.412, 1.931], [4.58, 11.003, 9.771], [11.859, 6.229, 5.365], [7.911, 11.743, 11.38], [11.119, 10.978, 10.21], [1.135, 11.207, 11.569], [6.148, 0.567, 13.764], [0.636, 3.798, 4.375], [3.451, 5.855, 12.642], [2.525, 8.279, 9.924], [0.123, 4.561, 12.824], [6.804, 7.286, 13.211], [2.966, 8.63, 5.181], [9.622, 9.688, 13.274], [13.481, 9.339, 5.165], [0.864, 6.628, 2.796], [7.112, 10.102, 1.562]], "Te": [[9.54, 1.45, 11.897], [3.582, 4.545, 9.01], [12.415, 11.711, 1.34], [10.226, 9.339, 4.014], [13.134, 13.737, 7.201], [4.864, 12.313, 6.579], [0.358, 2.844, 9.393], [12.986, 2.119, 1.294], [10.736, 4.211, 8.973], [9.018, 13.768, 7.812], [13.922, 0.547, 11.814], [10.081, 5.492, 12.823], [11.618, 1.701, 5.794], [8.363, 6.465, 2.816], [2.346, 13.866, 1.66]]}}, "run_times": ["melt and quench on a learned NEP in LAMMPS, and an anneal on PET-MAD-S 1.6, 6 runs (100 atoms): 1,312 to 3,011 s each on 4 vCPUs (AMD EPYC).", "r²SCAN+rVV10 relaxation in VASP, 6 runs (100 atoms): 538 to 2,354 s each on 16 vCPUs (AMD EPYC, Intel Xeon).", "r²SCAN response to a field in VASP, 4 runs (100 atoms): 1,046 to 4,602 s each on 16 vCPUs (AMD EPYC, Intel Xeon).", "r²SCAN+rVV10 force constants in VASP, 4 runs (100 atoms): 538 to 747 s each on 16 vCPUs (AMD EPYC, Intel Xeon).", "r²SCAN+rVV10 elastic constants in VASP, 5 runs (100 atoms): 766 to 1,937 s each on 16 vCPUs (AMD EPYC).", "HSE06 levels in VASP, 4 runs (100 atoms): 136 to 214 s each on 16 vCPUs (AMD EPYC, Intel Xeon).", "r²SCAN optical spectrum in VASP, 4 runs (100 atoms): 323 to 798 s each on 16 vCPUs (AMD EPYC, Intel Xeon).", "r²SCAN+rVV10 elastic constants in VASP, with no result: 985 s on 16 vCPUs (AMD EPYC)."]}